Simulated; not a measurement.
{"molecule": "SiH2(OMe)", "what": "The cross section and rate for the ionisation of dihydrido(methoxo)silicon by electrons, with its polarisability, in the gas", "formula": "CH5OSi", "ligands": {"OMe": "methoxo"}, "about": "Each species is calculated as one molecule in vacuum, in its lowest form found. Molecules are chosen to fill series, and some have never been made.", "series": ["The ions of MH2(OMe), in the gas", "The ions of Si(OMe)X2, in the gas", "The ions of SiH2X, in the gas", "The ions of SiHₙ(OMe), in the gas", "The ions of SiH₃₋ₙ(OMe)ₙ, in the gas", "The ions of SiH2(OMe)ₙ, in the gas"], "method": {"structure": "The lowest form found of the neutral, a doublet, from starts that the learned potential OrbMol-v2 proposed. It was relaxed in ωB97X-D3(BJ), in PySCF.", "cross_section": "The binary-encounter-Bethe (BEB) model of Kim and Rudd (Phys. Rev. A 50, 3954), a formula with no fitted constant, on the binding and kinetic energies of Hartree–Fock orbitals from PySCF 2.15.1. Those are in def2-TZVP. The level with the largest share (97%) of the orbital that ωB97X-D3(BJ)'s ion lacks is moved to ωB97M-V's vertical ionisation energy, as is any that lies above that, and the others keep Hartree–Fock's energies, which are often too deep. The rates depend strongly on those levels, so they're rougher than the peak. It's the total over all the ions that a collision gives, but leaves out excitation followed by autoionisation. Orbitals of like energies are listed together. Atoms beyond Ne have that basis uncontracted, and SBKJC core potentials, after Huo and Kim (Chem. Phys. Lett. 319, 576). Ionisation from those cores is left out.", "on_G₀W₀'s_levels": "The same sum, on ωB97X-D3(BJ)'s orbitals in that basis, with their binding energies from PySCF's G₀W₀ (density-fitted, by analytic continuation), and with no level moved. Each estimates a band of the photoelectron spectrum, without spin–orbit coupling, though beyond about 20 eV a real band often breaks up into satellites. Levels that DFT puts deeper than 40 eV only keep DFT's energies, and are marked so. A level's make-up is Löwdin's, in the free atoms' orbitals. Each spin has levels of its own, which only roughly stand for the ion's multiplets.", "dipole_and_polarisability": "ωB97M-V without its VV10 term, in PySCF, with all electrons in x2c-TZVPPall and diffuse functions. The polarisability is the electronic part alone, from the dipole in small static fields."}, "checks_against_measurements": ["On 13 measured peak cross sections of main-group molecules (etchants, CO2 and halides of Si, Ga, Ge and Sn), BEB on Hartree–Fock's levels is off by a mean of 1.54 Å² (20.6%), and it misses the limits that were set beforehand (20% in values, 50% in their differences, and 85% of those with the right sign). Its mean signed error is -9.8%, and its largest is 3.71 Å². Its differences between related molecules are 38% off, and 10 of the 11 that are clearly not zero have the right sign. On those 13, BEB on G₀W₀'s levels is off by 22.7%, and misses the limits too. On 7 more (alcohols, oxides of nitrogen and C2H2), which are too few to judge, the two are off by 12.5% and 20.6%, or 16.1% and 19.5% with a rough value for SiMe4.", "The rates, and the cross sections away from the peak, aren't checked.", "On 240 measured photoelectron bands up to 20 eV, of 50 small closed-shell molecules with no metal (matched in order), G₀W₀ is off by a mean of 0.24 eV (1.6%) and at most 1.0 eV, which passes the limit of 3% that was set beforehand. On 58 measured first bands of closed shells, many with heavy atoms, G₀W₀ is off by a mean of 0.15 eV (1.3%) and at most 0.5 eV, which passes the limit of 3% that was set beforehand. Radicals' aren't checked.", "On 16 measured polarisabilities (of hydrides, halides, three metallocenes and OsO4), ωB97M-V is off by a mean of 0.31 Å³ (3.6%), which passes the limit of 6% that was set beforehand, as do its trends. It had no case like this one, so this counts as unchecked."], "vertical_ionisation_energy_eV": {"ωB97M-V": 7.95, "PBE0-D3(BJ)": 8.14, "r²SCAN-D4": 8.15, "B2GP-PLYP-D3(BJ)": 8.02, "CCSD(T)": 8.03}, "Hartree–Fock_orbitals_[binding_eV,kinetic_eV,electrons]": [[8.9, 19.9, 1, "moved to the ionisation energy"], [12.4, 36.8, 1], [12.7, 40.1, 2], [13.3, 38.7, 1], [13.5, 33.7, 2], [15.8, 27.1, 1], [16.4, 33.9, 1], [17.1, 35.3, 3], [17.5, 36.1, 1], [19.3, 33.0, 1], [19.9, 28.3, 1], [25.4, 40.8, 2], [36.8, 68.9, 2], [307.0, 436.0, 2], [559.3, 794.4, 2]], "BEB_cross_section_Å²": {"8 eV": 0.00723, "10 eV": 0.315, "12 eV": 0.593, "15 eV": 1.31, "20 eV": 2.92, "30 eV": 5.53, "50 eV": 7.62, "70 eV": 8.07, "100 eV": 7.85, "200 eV": 6.22, "500 eV": 3.64, "1000 eV": 2.21}, "its_peak": {"eV": 74, "Å²": 8.08}, "BEB_rate_coefficient_for_Maxwellian_electrons_m³_per_s": {"kT = 2 eV": {"value": 3.5e-16, "with_the_methods'_highest_and_lowest_ionisation_energies": [3.1e-16, 3.5e-16]}, "kT = 3 eV": {"value": 2.1e-15, "with_the_methods'_highest_and_lowest_ionisation_energies": [2e-15, 2.1e-15]}, "kT = 5 eV": {"value": 1.2e-14, "with_the_methods'_highest_and_lowest_ionisation_energies": [1.1e-14, 1.2e-14]}, "kT = 10 eV": {"value": 5.7e-14, "with_the_methods'_highest_and_lowest_ionisation_energies": [5.6e-14, 5.7e-14]}}, "on_G₀W₀'s_levels": {"G₀W₀_levels_[binding_eV,kinetic_eV,electrons,make-up]": [[8.3, 22.1, 1, "59% Si 3p"], [11.4, 48.5, 1, "61% O 2p, 23% H 1s"], [11.8, 45.7, 2, "53% O 2p, 28% H 1s"], [12.3, 43.3, 1, "47% O 2p, 24% H 1s"], [12.8, 26.4, 1, "45% H 1s, 25% Si 3p"], [13.0, 24.2, 1, "48% H 1s, 26% Si 3p"], [15.0, 30.3, 1, "34% H 1s, 22% O 2p"], [15.4, 34.6, 1, "28% O 2p, 28% H 1s"], [16.0, 33.9, 4, "42% C 2p, 27% O 2p"], [18.0, 31.0, 1, "30% O 2p, 24% H 1s"], [18.3, 27.8, 1, "30% Si 3s, 26% H 1s"], [22.9, 42.3, 2, "37% C 2s, 30% H 1s"], [31.5, 69.0, 2, "66% O 2s"], [281.0, 435.6, 2, "99% C 1s", "DFT's"], [523.1, 793.8, 2, "100% O 1s", "DFT's"]], "BEB_cross_section_Å²": {"10 eV": 0.221, "12 eV": 0.503, "15 eV": 1.4, "20 eV": 3.32, "30 eV": 6.15, "50 eV": 8.38, "70 eV": 8.82, "100 eV": 8.54, "200 eV": 6.73, "500 eV": 3.93, "1000 eV": 2.37}, "its_peak": {"eV": 72, "Å²": 8.82}, "BEB_rate_coefficient_for_Maxwellian_electrons_m³_per_s": {"kT = 2 eV": 3.1e-16, "kT = 3 eV": 2.1e-15, "kT = 5 eV": 1.3e-14, "kT = 10 eV": 6.3e-14}, "agreement": "Its first level, at 8.31 eV, is 5% above ωB97M-V's vertical ionisation energy. Its peak is 9% above that on Hartree–Fock's levels, and its rate at kT = 3 eV is 1% below theirs."}, "in_ωB97M-V": {"dipole_moment_D": 1.24, "mean_polarisability_Å³": 7.47}, "atoms_in_ωB97X-D3(BJ)_Å": "Si 0.000 0.000 0.000; H -0.670 -1.336 0.087; H -0.972 1.100 0.234; C 1.320 -0.763 -2.227; O 0.587 0.225 -1.523; H 1.335 -0.484 -3.282; H 0.855 -1.751 -2.129; H 2.351 -0.817 -1.861", "run_times": ["ωB97X-D3(BJ) relaxations of a neutral species, with its vibrations, and its single points in four functionals and with spin–orbit coupling, and its ions at that structure, its Hartree–Fock orbitals and its dipole in small fields, in PySCF (8 atoms): 294 s on 4 vCPUs (AMD EPYC).", "ωB97X-D3(BJ) single points of a neutral and its cation, with the neutral's Hartree–Fock orbitals and G0W0 levels, in PySCF (8 atoms): 34 s on 4 vCPUs (Intel Xeon)."]}